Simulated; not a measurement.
{"formula": "Co3Ta2S8", "space_group": "Pbam", "property": "magnetic moments under pressure", "method": {"name": "r²SCAN, from cells of slightly less and more volume with the shape and atoms relaxed, at 0 K", "program": "dft", "known_error": "In our tests of r²SCAN on three strongly magnetic metals, the net moment's fall with pressure was within 12% of the measured one in two of them, but three times too small in YFe₂, and in 29 crystals whose d ln m/d ln V was 1 or more, another meta-GGA found no magnetic order in half, and typically differed by a factor of two in the rest."}, "notes": ["The values leave out spin–orbit coupling.", "The remaining notes are on the crystal's structure and ground state.", "Without a U, r²SCAN can turn an insulating sulfide or selenide with moments into a metal, as r²SCAN did GaV₄S₈ in our tests, though most such metals had no gap in HSE06 either.", "r²SCAN can give a metal moments that are too large, or that the real one lacks, and can choose the wrong order."], "caution": "Some of these results are doubtful; see the notes after them.", "structure": {"cell": {"a": 10.379, "b": 14.386, "c": 3.276}, "sites": [["Co", "2a", 0, 0, 0], ["Co", "4g", 0.1436, 0.2667, 0], ["Ta", "4h", 0.1897, 0.8751, 0.5], ["S", "4g", 0.0147, 0.8461, 0], ["S", "4g", 0.2125, 1.0011, 0], ["S", "4h", 0.0769, 0.361, 0.5], ["S", "4h", 0.2314, 0.7099, 0.5]], "relaxed_in": "r²SCAN", "starting_structure": "a guess, made by putting other elements into another crystal's structure, and relaxing or resizing it with learned potentials"}, "values": {"log_moment_slope_with_log_volume": 0.62, "hydrostatic_bulk_modulus_GPa": 31.6}, "ground_state": {"method": "r²SCAN", "program": "dft", "energy_above_hull_meV_per_atom": 72, "magnetic_order": "ferromagnetic"}, "notes_on_the_results": {"notes": ["With 2% less and more volume (steps of 0.02 in ln V), and the shape and atoms relaxed, in the same magnetic order, the pressure changes by +0.65 and −0.61 GPa, which is a bulk modulus of 31.6 GPa. Each 1% of volume changes a by 0.53%, b by 0.34% and c by 0.12%.", "The integral of the spin density's size, which is 0.32 μB per atom, changes by −1.17% when squeezed and by +1.29% when stretched, so d ln m/d ln V is 0.62. The net moment doesn't change.", "Its elastic constants didn't settle whether the structure is mechanically stable, and these results are for it with its symmetry kept."]}, "run_times": {"this_property": ["r²SCAN relaxation in a fixed cell, 6 runs (26 atoms, 192 k-points, spin-polarised): from 88 s (3 steps) to 3.2 min (5 steps) on 16 vCPUs, summing to 14 min."]}}